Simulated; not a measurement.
{"material": "amorphous SiO₂/largely crystalline HfO₂ with an oxide layer of 75% Gd and 25% Ge", "family": "dipole layers between amorphous silica and largely crystalline hafnia", "design": {"dopant": "Ge", "codopant": "Gd", "share": 75}, "added_cations_1e14_per_cm2": {"Gd": 5.44, "Ge": 1.81}, "method": "Learned potentials made this structure. NEP89 quenched the two films, and PET-MAD relaxed them, and then, with every mass set to 25 u, melted the middle of the stack at 5000 K, held it at 3200 K for 4.5 ps, cooled it to 1400 K in 9 ps and then to 100 K, and relaxed it. r²SCAN in VASP at 420 eV (PAW, Γ point, dipole correction) then relaxed it for up to 12 steps, towards 0.12 eV/Å. Atoms tagged 0 stayed where the potentials put them, and those tagged 2 moved as one body. A threshold shift is the vacuum step of a blank, which is the same stack with a layer of HfO₂, less this stack's. The learned potential is poor for open 4f shells, so it melted Y in place of Gd, and only the DFT relaxation tells the two apart. There Gd is trivalent, with its 4f electrons held in the core, so their levels are left out of the gap. Our DFT code has no PAW file of Eu, Gd or Yb with 4f in the core, so VASP calculated these cells. The undoped ones are our DFT code's.", "check_against_measurements": "This method missed its check: for six elements, differences between mean shifts were 0.32 V off, where 0.25 was allowed and predicting no change gives 0.44. That supports a large change's direction, and not its size. The other quantities are unchecked. Measured with Gd alone, in other stacks: about −0.35 V from a cap of unknown dose, though +0.11 V without the gate's silicon overlayer (Caraveo-Frescas et al., Applied Physics Letters, 2012). No measured shift was compared for Ge.", "limits": "There is no silicon channel, gate metal or fixed charge, and the layer was put at the interface by hand. The potentials have no explicit long-range electrostatics. PET-MAD's energies favour large dipoles more than r²SCAN's do, so it probably exaggerates differences between layers. The slab's free faces can set its gap. The melt's height is fixed by an assumed volume for each oxide, which the added thickness mostly repeats.", "note": "This is one small glass. Its step scatters from glass to glass by 0.6 to 1.2 V, depending on the layer, so only the mean of many is a prediction. A state's shares are of its weight inside VASP's PAW spheres, and another division would give other shares.", "zero_of_the_shifts": "The blank only adds HfO₂ to HfO₂, which should shift nothing, yet its vacuum step lies 0.26 ± 0.05 V from that of the stack with no layer, for an unknown cause. So the zero of these shifts is unsure by about that much, and those from the blank were mostly more negative than the measured ones.", "threshold_shift_of_all_cells_V": {"mean": -0.382, "standard_error": 0.074, "cells": 127, "mean_from_the_stack_with_no_layer": -0.122}, "r2SCAN": {"vacuum_step_hafnia_less_silica_eV": -2.349, "slab_gap_eV": 3.561, "highest_filled_state_shares": {"O": 0.93, "Si": 0.01, "Hf": 0.0, "Ge": 0.0, "Gd": 0.06}, "lowest_empty_state_shares": {"O": 0.22, "Si": 0.0, "Hf": 0.67, "Ge": 0.05, "Gd": 0.06}, "threshold_shift_V": 1.381, "largest_force_left_eV_per_angstrom": 0.118, "dopants": {"Gd": {"effective_coordination_number": 5.52, "oxygen_bond_angstrom": 2.299, "share_of_its_oxygens_on_Si": 0.39, "share_of_its_oxygens_on_Hf": 0.57}, "Ge": {"effective_coordination_number": 3.92, "oxygen_bond_angstrom": 1.764, "share_of_its_oxygens_on_Si": 0.12, "share_of_its_oxygens_on_Hf": 0.62}}, "Si_O_Si_bridges": 43, "oxygens_on_one_Si": 10, "O_O_bonds": 0}, "structure_from_the_learned_potentials": {"cell_angstrom": [10.5, 10.5, 29.0], "elements": "O O O Si O O Si O O Si Si Si O O Si Si O Si O Si O Si Si Si O O Si O Si O O O Si Si O O Si O O Si O O Si O O O O O O O O O O Si O Si Si O O Si O O O O O O O O Si O O O O Hf Hf O O O O O O O O Hf Hf O O Hf O O O Hf O O O O Hf Hf O O O O Hf O Hf O O O Hf O Hf Hf O O O O O Hf Hf Hf O O O Hf Hf O O Hf O Hf O O O Hf O Hf O O O O Hf O Hf O O O O O O O Ge O Gd Gd O O O O O O Gd Gd Gd Ge Gd", "tags": "011011110011110001000010000011011101011110111101000011001110011110001010212112212221211212111111112222111222212212111221122122111222221121122211111111111111111111111", "positions_angstrom": [[9.99, 1.163, 5.304], [6.658, 1.002, 10.891], [2.323, 2.431, 12.151], [6.334, 0.602, 7.094], [10.217, 8.344, 9.292], [9.263, 5.739, 11.698], [7.232, 7.426, 10.749], [8.416, 0.687, 15.13], [8.33, 4.993, 7.797], [7.31, 4.896, 9.061], [10.002, 2.435, 9.218], [4.936, 8.813, 9.847], [8.956, 10.291, 10.398], [9.961, 4.002, 9.578], [10.016, 8.405, 7.685], [2.273, 7.023, 6.914], [2.165, 5.665, 6.016], [8.994, 1.946, 14.255], [5.89, 4.426, 8.38], [10.462, 2.546, 6.093], [2.137, 4.033, 8.086], [7.879, 7.685, 5.871], [3.545, 3.264, 11.415], [8.198, 4.75, 6.18], [9.816, 9.944, 7.184], [5.176, 10.099, 6.542], [4.969, 8.501, 6.764], [7.59, 0.715, 6.076], [5.052, 0.858, 11.079], [7.304, 6.495, 9.472], [8.616, 7.689, 7.308], [4.409, 2.246, 10.558], [10.331, 4.891, 10.875], [9.754, 8.936, 10.742], [2.608, 6.528, 8.439], [7.401, 4.115, 10.439], [9.007, 10.452, 5.859], [0.336, 1.791, 10.512], [3.171, 4.496, 10.429], [7.738, 0.636, 9.769], [5.354, 8.273, 13.622], [3.49, 7.952, 6.32], [4.393, 5.01, 13.706], [8.549, 8.022, 11.455], [8.48, 1.939, 9.188], [4.716, 0.484, 12.588], [8.546, 9.016, 5.107], [0.302, 3.907, 12.082], [6.987, 0.029, 8.459], [0.841, 7.789, 6.963], [8.214, 6.169, 5.337], [1.482, 3.083, 5.733], [6.462, 8.785, 10.39], [4.853, 7.373, 12.369], [6.249, 7.796, 6.026], [5.566, 3.624, 6.981], [2.246, 5.186, 9.281], [6.311, 6.645, 11.892], [0.317, 8.827, 11.916], [2.477, 4.132, 6.501], [10.492, 2.224, 7.676], [3.785, 6.302, 12.943], [4.424, 10.319, 9.966], [4.176, 7.932, 11.006], [4.561, 3.842, 12.576], [5.664, 2.043, 7.294], [4.088, 3.887, 6.353], [4.992, 8.235, 8.353], [0.695, 2.348, 12.03], [6.736, 4.058, 5.933], [1.03, 5.757, 10.22], [9.41, 3.754, 5.75], [3.605, 0.383, 21.879], [6.303, 9.128, 18.266], [2.193, 5.64, 22.364], [9.92, 1.815, 19.015], [10.042, 9.342, 19.753], [8.814, 2.141, 23.844], [8.816, 9.137, 23.845], [4.591, 5.117, 19.486], [1.078, 0.39, 22.079], [6.329, 3.891, 22.079], [0.756, 9.141, 23.891], [8.836, 7.519, 19.625], [10.109, 0.389, 23.471], [7.717, 2.113, 20.322], [2.775, 9.826, 15.265], [2.194, 9.14, 22.364], [1.05, 6.731, 14.84], [8.814, 5.641, 23.846], [0.511, 4.008, 19.315], [9.098, 3.629, 19.784], [5.293, 0.625, 18.487], [7.931, 3.623, 18.161], [7.868, 5.612, 19.962], [2.406, 9.112, 20.304], [3.923, 7.073, 19.643], [3.813, 3.186, 16.261], [8.857, 7.384, 21.886], [3.564, 9.138, 23.837], [8.857, 0.385, 21.888], [0.755, 2.141, 23.892], [8.748, 0.423, 19.773], [5.738, 7.073, 18.35], [1.092, 6.59, 16.703], [6.33, 0.392, 22.078], [3.604, 3.887, 21.881], [1.076, 3.89, 22.076], [4.857, 7.39, 23.466], [2.326, 10.323, 18.099], [7.445, 9.141, 22.372], [2.192, 2.141, 22.363], [7.505, 9.147, 20.165], [6.003, 2.14, 23.892], [2.623, 7.3, 18.052], [2.231, 1.934, 16.32], [4.773, 8.963, 19.66], [4.857, 0.389, 23.464], [10.109, 3.889, 23.47], [2.643, 4.065, 19.587], [2.724, 2.075, 20.091], [1.079, 7.389, 22.078], [6.33, 7.391, 22.081], [6.398, 5.125, 18.402], [4.857, 3.89, 23.465], [6.004, 5.639, 23.893], [5.366, 3.649, 17.45], [9.091, 9.594, 16.354], [6.098, 9.15, 16.245], [7.444, 2.141, 22.371], [3.562, 2.138, 23.834], [3.564, 5.641, 23.836], [0.757, 5.639, 23.89], [10.109, 7.389, 23.47], [9.234, 3.061, 15.592], [1.164, 8.666, 18.828], [3.606, 7.386, 21.879], [3.438, 4.508, 14.895], [2.311, 5.863, 20.325], [8.854, 3.888, 21.888], [7.444, 5.641, 22.373], [6.004, 9.142, 23.892], [3.678, 0.241, 19.661], [2.484, 4.14, 17.594], [0.388, 8.515, 16.864], [8.611, 5.654, 14.265], [8.204, 8.147, 17.802], [10.391, 1.696, 13.346], [0.138, 0.52, 16.515], [5.882, 5.355, 14.217], [8.787, 4.832, 15.783], [5.063, 1.708, 15.671], [6.69, 1.862, 17.124], [10.081, 7.281, 13.297], [10.234, 5.077, 16.763], [7.391, 5.587, 16.6], [7.919, 0.151, 17.891], [0.059, 6.936, 18.903], [7.895, 2.688, 13.4], [8.745, 8.345, 14.857], [0.432, 2.864, 17.3], [7.384, 4.533, 12.499], [6.807, 7.279, 15.129], [1.866, 0.19, 16.39], [4.773, 10.254, 14.559]]}, "structure_after_r2SCAN": {"cell_angstrom": [10.5, 10.5, 29.0], "elements": "O O O Si O O Si O O Si Si Si O O Si Si O Si O Si O Si Si Si O O Si O Si O O O Si Si O O Si O O Si O O Si O O O O O O O O O O Si O Si Si O O Si O O O O O O O O Si O O O O Hf Hf O O O O O O O O Hf Hf O O Hf O O O Hf O O O O Hf Hf O O O O Hf O Hf O O O Hf O Hf Hf O O O O O Hf Hf Hf O O O Hf Hf O O Hf O Hf O O O Hf O Hf O O O O Hf O Hf O O O O O O O Ge O Gd Gd O O O O O O Gd Gd Gd Ge Gd", "tags": "011011110011110001000010000011011101011110111101000011001110011110001010212112212221211212111111112222111222212212111221122122111222221121122211111111111111111111111", "positions_angstrom": [[9.99, 1.163, 5.304], [6.65, 1.009, 10.866], [2.371, 2.568, 12.051], [6.334, 0.602, 7.094], [10.219, 8.344, 9.286], [9.263, 5.753, 11.563], [7.308, 7.405, 10.75], [8.614, 0.556, 15.049], [8.33, 4.993, 7.797], [7.31, 4.896, 9.061], [10.016, 2.424, 9.193], [4.973, 8.782, 9.843], [8.956, 10.314, 10.396], [10.016, 3.998, 9.508], [10.016, 8.405, 7.685], [2.273, 7.023, 6.914], [2.165, 5.665, 6.016], [9.159, 1.808, 14.144], [5.89, 4.426, 8.38], [10.462, 2.546, 6.093], [2.137, 4.033, 8.086], [7.879, 7.685, 5.871], [3.642, 3.301, 11.306], [8.198, 4.75, 6.18], [9.816, 9.944, 7.184], [5.176, 10.099, 6.542], [4.969, 8.501, 6.764], [7.59, 0.715, 6.076], [5.038, 0.866, 10.98], [7.328, 6.487, 9.466], [8.616, 7.689, 7.308], [4.403, 2.237, 10.412], [10.336, 4.855, 10.819], [9.783, 8.977, 10.72], [2.608, 6.528, 8.439], [7.452, 4.058, 10.394], [9.007, 10.452, 5.859], [0.391, 1.776, 10.452], [3.323, 4.568, 10.362], [7.742, 0.649, 9.754], [5.51, 8.2, 13.542], [3.49, 7.952, 6.32], [4.516, 4.925, 13.637], [8.608, 8.046, 11.454], [8.489, 1.952, 9.19], [4.661, 0.526, 12.483], [8.546, 9.016, 5.107], [0.175, 3.839, 12.059], [6.987, 0.029, 8.459], [0.841, 7.789, 6.963], [8.214, 6.169, 5.337], [1.482, 3.083, 5.733], [6.494, 8.754, 10.411], [4.945, 7.306, 12.321], [6.249, 7.796, 6.026], [5.566, 3.624, 6.981], [2.296, 5.183, 9.27], [6.398, 6.576, 11.869], [0.4, 8.891, 11.844], [2.477, 4.132, 6.501], [10.492, 2.224, 7.676], [3.897, 6.235, 12.925], [4.442, 10.281, 9.915], [4.223, 7.878, 10.99], [4.708, 3.806, 12.459], [5.664, 2.043, 7.294], [4.088, 3.887, 6.353], [4.992, 8.235, 8.353], [0.761, 2.334, 11.955], [6.736, 4.058, 5.933], [1.113, 5.69, 10.291], [9.41, 3.754, 5.75], [4.007, 0.226, 21.617], [6.636, 9.009, 18.08], [2.594, 5.483, 22.102], [10.269, 1.666, 18.766], [10.4, 9.172, 19.519], [9.215, 1.984, 23.582], [9.217, 8.98, 23.583], [4.92, 4.987, 19.274], [1.479, 0.234, 21.817], [6.73, 3.735, 21.817], [1.157, 8.984, 23.629], [9.19, 7.371, 19.374], [10.511, 0.233, 23.209], [8.099, 1.948, 20.078], [3.051, 9.611, 15.08], [2.595, 8.983, 22.102], [1.317, 6.611, 14.654], [9.216, 5.485, 23.584], [0.853, 3.852, 19.115], [9.442, 3.472, 19.542], [5.626, 0.493, 18.272], [8.272, 3.516, 17.95], [8.224, 5.472, 19.759], [2.773, 8.94, 20.058], [4.267, 6.936, 19.391], [4.149, 3.051, 16.094], [9.258, 7.228, 21.624], [3.965, 8.981, 23.575], [9.259, 0.228, 21.626], [1.157, 1.984, 23.63], [9.135, 0.265, 19.536], [6.076, 6.935, 18.145], [1.415, 6.451, 16.496], [6.731, 0.236, 21.816], [4.006, 3.73, 21.619], [1.478, 3.733, 21.814], [5.259, 7.233, 23.204], [2.621, 10.182, 17.894], [7.847, 8.984, 22.11], [2.593, 1.984, 22.101], [7.874, 8.994, 19.943], [6.405, 1.983, 23.63], [2.968, 7.16, 17.808], [2.612, 1.748, 16.112], [5.104, 8.827, 19.422], [5.258, 0.232, 23.202], [10.511, 3.732, 23.208], [2.964, 3.909, 19.393], [3.068, 1.916, 19.87], [1.48, 7.232, 21.816], [6.732, 7.235, 21.818], [6.712, 4.982, 18.225], [5.259, 3.733, 23.203], [6.405, 5.483, 23.631], [5.7, 3.527, 17.261], [9.406, 9.449, 16.179], [6.413, 9.068, 16.1], [7.845, 1.984, 22.108], [3.964, 1.981, 23.572], [3.966, 5.484, 23.574], [1.158, 5.482, 23.628], [10.511, 7.232, 23.208], [9.418, 2.92, 15.46], [1.521, 8.505, 18.602], [4.008, 7.229, 21.617], [3.551, 4.359, 14.786], [2.662, 5.729, 20.079], [9.256, 3.732, 21.626], [7.846, 5.484, 22.11], [6.405, 8.985, 23.63], [4.019, 0.093, 19.409], [2.825, 3.957, 17.428], [0.737, 8.417, 16.656], [8.822, 5.524, 14.132], [8.534, 8.002, 17.58], [10.557, 1.587, 13.264], [0.428, 0.408, 16.26], [5.992, 5.238, 14.203], [9.052, 4.706, 15.643], [5.4, 1.645, 15.46], [7.09, 1.738, 16.856], [10.319, 7.198, 13.128], [10.566, 4.932, 16.524], [7.685, 5.482, 16.468], [8.259, -0.016, 17.717], [0.39, 6.786, 18.618], [8.021, 2.504, 13.308], [9.026, 8.235, 14.698], [0.786, 2.725, 17.054], [7.483, 4.406, 12.462], [7.047, 7.18, 14.996], [2.147, 0.017, 16.175], [5.018, 10.206, 14.391]]}, "run_times": ["melt and quench of 2 cells with the learned potential PET-MAD, 64 runs (165 atoms): 3,140 to 6,475 s each on 4 vCPUs (AMD EPYC, Intel Xeon).", "r²SCAN relaxation in VASP, 128 runs (165 atoms): 1,196 to 7,557 s each on 16 vCPUs (AMD EPYC, Intel Xeon).", "HSE06 single point in VASP, 4 runs (165 atoms): 1,632 to 2,377 s each on 16 vCPUs (AMD EPYC)."]}